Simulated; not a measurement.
{"formula": "BaPdZnIn2", "space_group": "P4/nmm", "property": "electric field gradients and quadrupole couplings", "method": {"name": "r²SCAN", "program": "our DFT code", "known_error": "In our tests on 74 crystals, 83 quadrupole couplings of various elements lay typically 10% from the measured ones, and within 25% four times in five, though small ones can be far off."}, "notes": ["The gradients are for atoms at rest. Vzz is the tensor's principal value of largest size. A coupling is the size of eQVzz/h, for the isotope's tabulated quadrupole moment Q (Stone, IAEA, INDC(NDS)-0833, 2021). A site's number counts its element's sites in the structure's order.", "Spin–orbit coupling is left out, which can move the gradients at and beside In. In our tests it moved some heavy elements' by next to nothing, and Bi's in Bi₂Se₃ by over half.", "The gradient at Pd is what is left of large parts that cancel. In our repeats of gradients over 0.3 × 10²¹ V/m² that passed our other checks, our DFT code's and VASP's sizes differed by over a quarter at 3 of 36 sites of Pd and 12 of 55 of Pt."], "caution": "Some of these results are doubtful; see the notes after them.", "values": {"sites": {"Ba": {"Vzz_1e21_V_per_m2": 4.9, "asymmetry": 0.0, "isotope": "137Ba", "quadrupole_coupling_size_MHz": 28.0, "highest_NQR_line_MHz": 14.0}, "Pd": {"Vzz_1e21_V_per_m2": -3.22, "asymmetry": 0.0, "isotope": "105Pd", "quadrupole_coupling_size_MHz": 51.4, "highest_NQR_line_MHz": 15.4}, "Zn": {"Vzz_1e21_V_per_m2": -1.76, "asymmetry": 0.0, "isotope": "67Zn", "quadrupole_coupling_size_MHz": 5.18, "highest_NQR_line_MHz": 1.55}, "In1": {"Vzz_1e21_V_per_m2": 2.7, "asymmetry": 0.0, "Vzz_axis": "along c", "isotope": "115In", "quadrupole_coupling_size_MHz": 50.4, "highest_NQR_line_MHz": 8.41}, "In2": {"Vzz_1e21_V_per_m2": -0.92, "asymmetry": 0.0, "Vzz_axis": "along c (towards a neighbouring Pd)", "isotope": "115In", "quadrupole_coupling_size_MHz": 17.2, "highest_NQR_line_MHz": 2.87}}}, "structure": {"origin_choice": 2, "cell": {"a": 4.755, "c": 11.149}, "sites": [["Ba", "2c", 0.25, 0.25, 0.2458], ["Pd", "2c", 0.25, 0.25, 0.6228], ["Zn", "2a", 0.75, 0.25, 0], ["In", "2b", 0.75, 0.25, 0.5], ["In", "2c", 0.25, 0.25, 0.8678]], "relaxed_in": "r²SCAN", "starting_structure": "a calculated one from the Open Quantum Materials Database"}, "ground_state": {"method": "r²SCAN", "program": "our DFT code", "energy_above_hull_meV_per_atom": 102, "magnetic_order": "none"}, "notes_on_the_results": {"notes": ["At In1, a coarser mesh of k-points changes the gradient by 6%.", "By Löwdin's projections, In1's p orbital along the axis of Vzz holds 0.64 electrons, and the two across it 0.66 each on average; In2's p orbital along the axis of Vzz holds 0.86 electrons, and the two across it 0.91 each on average. These counts move charge from anions to cations, so they compare only between sites with like neighbours, and to about 0.03 electron. In our tests an imbalance of under 0.2 electron followed the gradient poorly.", "At Ba, Pd and Zn, a coarser mesh of k-points may change the gradient by up to a quarter, or by 0.04 × 10²¹ V/m² where it is small."]}, "run_times": {"this_property": ["Our DFT code, r²SCAN single point with electric field gradients (10 atoms, 1,568 k-points): 22 s on 16 vCPUs (AMD EPYC).", "Our DFT code, r²SCAN single point with electric field gradients (10 atoms, 726 k-points): 43 s on 4 vCPUs (AMD EPYC).", "Our DFT code, r²SCAN single point (10 atoms, 384 k-points): 33 s on 4 vCPUs (AMD EPYC).", "Together these used 11 vCPU-minutes."]}}